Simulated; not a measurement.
{"material": "GaN with Lu on 33.3% of the cation sites, stress-free", "series": ["GaN with 16 X on cation sites, in a cell of 48 formula units, stress-free: the element X changes", "GaN with n Lu on cation sites, in a cell of 48 formula units, stress-free: the number n changes"], "method": "Plane-wave PAW DFT in our DFT code, with static nuclei, in a neutral periodic cell of 48 formula units, Ga32Lu16N48. Structures were searched with the learned potential PET-MAD, which also proposed the steps, and relaxed on r²SCAN+rVV10's forces at the k-point (¼, ¼, ¼). Values in r²SCAN, PBEsol and LDA are each relaxed again in that functional, on its own lattice, and HSE06's are single points on the r²SCAN+rVV10 structures. Energies, gaps and charges are taken on four k-points that include Γ, after a search for lower electronic states, which also tries spin in the main method, and in the others if the gap is narrow. A gap is between the last filled and the first empty level there, a defect's included. The smooth cutoff is centred at 570 eV, or 510 eV in HSE06. The cell's size and c/a are free, and it keeps its hexagonal shape. The cations are in one fixed quasi-random arrangement. Coordinations are Hoppe's effective ones, with their weighted bond lengths. The dopants' and vacancies' sites aren't searched again in the reversed state, so it can differ in energy. Uniform reversal is a climbing elastic band on which the columns of atoms along c are held in step. The atoms are otherwise free. A barrier is its top over the starting state. That top wasn't tested for a second unstable direction, so a lower way may lie beside it. The polarisation is half the charge that a reversal moves along c, by Berry phases. Those phases, and the images' and the reversed state's energies, are at (¼, ¼, ¼). The steepest slope is the field along c at which the band's own path would run downhill throughout. Nothing is relaxed in a field, so it only estimates the intrinsic coercive field. Real films switch by nuclei and moving walls, at lower fields. The free path holds no atoms, and its barrier depends on the cell's size. It was searched with PET-MAD, on which its way between the saddles rests. The other methods have only the saddle that is highest in the main one.", "known_errors": ["The checks against measurements give mean differences, for r²SCAN+rVV10 unless another method is named. Our marks were set beforehand. A value's is in brackets, and changes between compositions or stresses have to be within 50% of their size, with 80% going the right way.", "The polarisation, against the remanent one of AlScN, AlBN, AlYN, AlGdN, GaScN and ZnMgO films: 7% off on 15 values (mark 10%); the changes are 37% off; 6 of 6 go the right way. This met our marks.", "The steepest slope of a uniform reversal's energy against its polarisation, in stress-free cells, against alloy films' coercive fields: 4.0 times as large on 9 values (mark 50%). This missed our marks. In clamped AlScN it's 6 times. Films switch by nuclei and moving walls.", "That slope's relative changes, against those of coercive fields: the changes are 39% off; 12 of 14 go the right way. This met our marks.", "Barriers have no measured values. Other dopants weren't checked, nor the effects of vacancies.", "VASP's r²SCAN+rVV10 differs by 1% on 6 barriers (of 228 meV per formula unit on average).", "In undoped crystals, on 24 barriers (of 409 meV per formula unit on average), the differences from the RPA are 3% for r²SCAN+rVV10, 4% for r²SCAN, 8% for PBEsol, 4% for LDA and 2% for HSE06.", "The free path is searched twice, the second time harder, and the lower sound one is kept. ", "Our DFT code warns that the Berry phases' mesh is coarse, but 2×2×4 k-points changed 7 polarisations by 0.2% at most.", "Another quasi-random arrangement of the dopants changed 12 uniform barriers by 4% on average, and 19 meV per formula unit at most."], "starting_state": {"r²SCAN+rVV10": {"a_A": 3.358, "c_A": 5.262, "c_over_a": 1.567, "mean_u": 0.3875, "least_and_most_buckling_of_a_column_A": [0.39, 0.7], "volume_per_cation_site_A3": 25.69, "by_element": {"Ga": {"coordination": 4.0, "bond_A": 1.969, "bader_charge_e": 1.63}, "Lu": {"coordination": 4.0, "bond_A": 2.168, "bader_charge_e": 1.94}, "N": {"coordination": 3.7, "bond_A": 2.012, "bader_charge_e": -1.73}}}, "gap_eV": {"r²SCAN+rVV10": 2.42, "HSE06": 3.22}}, "uniform_reversal": {"by the layered hexagonal structure": {"motion": "Each buckled layer flattens, and buckles the other way.", "barrier_meV_per_formula_unit": {"r²SCAN+rVV10": 237.1, "r²SCAN": 247.0, "PBEsol": 217.5, "LDA": 221.9, "HSE06": 246.6}, "polarisation_uC_per_cm2": {"r²SCAN+rVV10": 111.4, "r²SCAN": 111.3, "PBEsol": 111.7, "LDA": 113.8}, "steepest_slope_as_a_field_there_and_back_MV_per_cm": {"r²SCAN+rVV10": [22.1, 22.1], "r²SCAN": [22.5, 22.5], "PBEsol": [20.4, 20.5], "LDA": [21.0, 21.0]}, "reversed_state's_energy_meV_per_formula_unit": {"r²SCAN+rVV10": 1.5, "r²SCAN": 1.5, "PBEsol": 1.4, "LDA": 1.5}, "r²SCAN+rVV10": {"anions'_mean_travel_against_the_cations_A": 1.183, "effective_charge_of_an_anion_over_that_travel_e": -3.02, "images": {"charge_switched_uC_per_cm2": [0.0, 6.2, 15.3, 28.7, 49.2, 77.6, 111.6, 144.9, 173.2, 193.7, 207.3, 216.4, 222.7], "energy_meV_per_formula_unit": [0.0, 9.2, 37.9, 85.5, 147.7, 209.1, 236.6, 210.3, 150.2, 88.0, 40.2, 11.0, 1.5], "largest_force_left_eV_per_A": 0.07}}, "top": {"r²SCAN+rVV10": {"a_A": 3.506, "c_A": 4.682, "c_over_a": 1.335, "mean_u": 0.5002, "least_and_most_buckling_of_a_column_A": [-0.01, 0.01], "volume_per_cation_site_A3": 24.92, "by_element": {"Ga": {"coordination": 3.8, "bond_A": 1.995, "bader_charge_e": 1.65}, "Lu": {"coordination": 4.7, "bond_A": 2.207, "bader_charge_e": 1.95}, "N": {"coordination": 3.9, "bond_A": 2.053, "bader_charge_e": -1.75}}}, "gap_eV": {"r²SCAN+rVV10": 1.48, "HSE06": 2.27}}}}, "lowest_free_path_found": {"search": "PET-MAD relaxed 10 paths, towards 1 reversed state. The one that was kept, by its r²SCAN+rVV10 top, began as the route by the layered hexagonal structure, taken by single columns. It has 13 high summits in PET-MAD, of which r²SCAN+rVV10 refined 1.", "barrier_meV_per_formula_unit": {"r²SCAN+rVV10": 71.9, "r²SCAN": 68.6, "PBEsol": 68.1, "LDA": 71.8, "HSE06": 62.9}, "r²SCAN+rVV10": {"barrier_eV_per_cell": 3.45, "barrier_over_the_lowest_uniform_one": 0.3, "columns_at_the_top": {"under a fifth of the way": 14, "on their way": 1, "over four fifths of the way": 9}}, "top": {"r²SCAN+rVV10": {"a_A": 3.378, "c_A": 5.265, "c_over_a": 1.559, "mean_u": 0.47, "least_and_most_buckling_of_a_column_A": [-0.69, 0.71], "volume_per_cation_site_A3": 26.01, "by_element": {"Ga": {"coordination": 3.9, "bond_A": 1.959, "bader_charge_e": 1.63}, "Lu": {"coordination": 4.1, "bond_A": 2.184, "bader_charge_e": 1.95}, "N": {"coordination": 3.7, "bond_A": 2.007, "bader_charge_e": -1.74}}}, "gap_eV": {"r²SCAN+rVV10": 2.04, "HSE06": 2.84}}}, "changes": {"from": "GaN, stress-free", "the barrier to uniform reversal by the layered hexagonal structure, in meV per formula unit": {"r²SCAN+rVV10": -253.1, "r²SCAN": -248.4, "PBEsol": -250.6, "LDA": -265.1, "HSE06": -243.1, "methods_agree_on_the_sign": "yes"}, "the barrier on the lowest free path found, in meV per formula unit": {"r²SCAN+rVV10": -54.3, "r²SCAN": -51.4, "PBEsol": -50.4, "LDA": -54.8, "HSE06": -53.5, "methods_agree_on_the_sign": "yes"}, "the polarisation that reverses by the layered hexagonal structure, in μC/cm²": {"r²SCAN+rVV10": -22.8, "r²SCAN": -22.2, "PBEsol": -22.0, "LDA": -22.8, "methods_agree_on_the_sign": "yes"}}, "r²SCAN+rVV10_structure_at_the_top_by_the_layered_hexagonal_structure": {"cell_A": [[10.518, 0.0, 0.0], [0.0, 12.145, 0.0], [0.0, 0.0, 9.364]], "fractional_positions": {"Ga": "0.9993 0.0189 0.9664; 0.1616 0.2503 0.9673; 0.9981 0.1592 0.2307; 0.9925 0.0067 0.4759; 0.1556 0.2497 0.4745; 0.9916 0.1730 0.7125; 0.1561 0.4162 0.7144; 0.9960 0.6748 0.2202; 0.1559 0.9242 0.2250; 0.9884 0.4995 0.4712; 0.9936 0.6693 0.7170; 0.1584 0.9240 0.7174; 0.3291 0.1644 0.2243; 0.5001 0.4068 0.2321; 0.5083 0.2444 0.4734; 0.3367 0.4944 0.9714; 0.5057 0.7387 0.9662; 0.5077 0.9182 0.2228; 0.5107 0.7507 0.4782; 0.5096 0.9118 0.7211; 0.8357 0.2505 0.9724; 0.6728 0.1581 0.2292; 0.6734 0.9961 0.4755; 0.8306 0.2458 0.4722; 0.6750 0.1640 0.7196; 0.8338 0.4154 0.7158; 0.6625 0.4986 0.9745; 0.8403 0.9219 0.2253; 0.6718 0.4974 0.4732; 0.8309 0.7535 0.4751; 0.6786 0.6682 0.7170; 0.8396 0.9230 0.7172", "Lu": "0.1616 0.4087 0.2218; 0.9964 0.4973 0.9602; 0.1617 0.7598 0.9701; 0.1542 0.7550 0.4712; 0.3333 0.9964 0.9737; 0.5045 0.2509 0.9856; 0.3386 0.9992 0.4686; 0.3275 0.1716 0.7189; 0.5127 0.4153 0.7208; 0.3392 0.6673 0.2208; 0.3333 0.4905 0.4732; 0.3380 0.6682 0.7227; 0.6723 0.9997 0.9694; 0.8275 0.4094 0.2274; 0.8305 0.7587 0.9639; 0.6698 0.6666 0.2297", "N": "0.9964 0.0030 0.2274; 0.1619 0.2299 0.2297; 0.9938 0.1672 0.4772; 0.1446 0.4120 0.4670; 0.9993 0.0090 0.7152; 0.1454 0.2586 0.7132; 0.9983 0.1782 0.9666; 0.1780 0.4105 0.9713; 0.9935 0.5176 0.2177; 0.1565 0.7597 0.2216; 0.9805 0.6592 0.4798; 0.1500 0.9308 0.4670; 0.9962 0.5011 0.7161; 0.1551 0.7603 0.7195; 0.9967 0.6684 0.9586; 0.1482 0.9346 0.9757; 0.3385 0.9993 0.2233; 0.5000 0.2415 0.2297; 0.3328 0.1808 0.4741; 0.5172 0.4052 0.4781; 0.3337 0.9883 0.7206; 0.5175 0.2387 0.7267; 0.3191 0.1733 0.9696; 0.5009 0.4258 0.9718; 0.3438 0.4867 0.2293; 0.5046 0.7649 0.2265; 0.3440 0.6728 0.4725; 0.5196 0.9100 0.4808; 0.3206 0.4888 0.7155; 0.5215 0.7507 0.7180; 0.3412 0.6577 0.9705; 0.5040 0.8945 0.9637; 0.6707 0.9962 0.2268; 0.8361 0.2320 0.2341; 0.6679 0.1596 0.4665; 0.8316 0.4121 0.4741; 0.6731 0.0018 0.7184; 0.8297 0.2517 0.7107; 0.6846 0.1721 0.9822; 0.8166 0.4090 0.9697; 0.6502 0.4898 0.2316; 0.8447 0.7636 0.2239; 0.6716 0.6647 0.4737; 0.8356 0.9175 0.4778; 0.6868 0.5101 0.7155; 0.8346 0.7577 0.7158; 0.6606 0.6557 0.9721; 0.8533 0.9321 0.9653"}}, "run_times": ["one route's r²SCAN+rVV10 relaxations and elastic bands in our DFT code, with starts and steps from PET-MAD (96 atoms): 920 s on 4 vCPUs (AMD EPYC).", "a search for paths with PET-MAD, and its r²SCAN+rVV10 saddles in our DFT code, 2 runs (96 atoms): 1,671 to 3,139 s each on 16 vCPUs (AMD EPYC).", "r²SCAN+rVV10 single points in our DFT code, with a search for lower electronic states and Bader charges (96 atoms): 293 s on 16 vCPUs (AMD EPYC).", "the phases, bands and saddle relaxed again in r²SCAN, in our DFT code, with steps from PET-MAD (96 atoms): 767 s on 8 vCPUs (AMD EPYC).", "r²SCAN single points in our DFT code, with a search for lower electronic states (96 atoms): 100 s on 16 vCPUs (AMD EPYC).", "the phases, bands and saddle relaxed again in PBEsol, in our DFT code, with steps from PET-MAD (96 atoms): 441 s on 8 vCPUs (AMD EPYC).", "PBEsol single points in our DFT code, with a search for lower electronic states (96 atoms): 70 s on 16 vCPUs (AMD EPYC).", "the phases, bands and saddle relaxed again in LDA, in our DFT code, with steps from PET-MAD (96 atoms): 779 s on 8 vCPUs (AMD EPYC).", "LDA single points in our DFT code, with a search for lower electronic states (96 atoms): 77 s on 16 vCPUs (AMD EPYC).", "HSE06 single points in our DFT code, with a search for lower electronic states (96 atoms): 52 s on one H200.", "r²SCAN+rVV10 single points in our DFT code, with a search for lower electronic states and Berry phases (96 atoms): 197 s on 8 vCPUs (AMD EPYC).", "r²SCAN single points in our DFT code, with a search for lower electronic states and Berry phases (96 atoms): 162 s on 16 vCPUs (AMD EPYC).", "PBEsol single points in our DFT code, with a search for lower electronic states and Berry phases (96 atoms): 116 s on 16 vCPUs (AMD EPYC).", "LDA single points in our DFT code, with a search for lower electronic states and Berry phases (96 atoms): 111 s on 16 vCPUs (AMD EPYC)."]}